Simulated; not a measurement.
{"subject": "Segregation of Ru to the coherent interface of Ir(111) with Ru(0001)", "series": ["Guests at the coherent interface of Ir(111) with Ru(0001), in which the guest changes", "Ru at the interfaces of Ir (fcc), in which the other material or the faces that meet changes"], "method": "Plane-wave PAW r²SCAN, at a cutoff of 570 eV, with no spin–orbit coupling, zero-point energy or entropy. The periodic cell has 120 sites and one guest for every 0.77 nm² of the interface, 9.4 Å from its images. Its size is fixed, and its second interface, whose atoms are held, is 13.3 Å away across the Ir. The learned potential PET-MAD proposed forms at the interface from 16 starts. r²SCAN relaxed 2 of those forms, mostly the likeliest to be lowest. The perfect crystal, in a cell of 108 sites, was searched likewise. The starts had the guest both on sites and in holes, and an atom that it replaces goes to the perfect crystal. A guest beside a vacancy wasn't tried, and a large one may lie lower there. Nor was it tried on the sites of the Ru or inside that, where it may lie lower. Relaxations ran to 0.015 eV/Å, looser than the program's default, on 6 k-points with a Gaussian smearing of 0.25 eV. Each energy is a single point on 36 k-points, at a smearing of 0.15 eV, with a search for lower electronic states, extrapolated to no smearing. In those the program solves a few k-points and interpolates to the rest, which isn't its default, and the search's trials take a coarser mesh. The other cells' meshes are about as dense. The other methods are such single points on r²SCAN's lowest structures, scaled to their own volume of Ir: PBEsol (360 eV, lengths × 0.9959) and RPBE (360 eV, lengths × 1.011). Neighbours are an element's atoms up to 1.25 times as far as its nearest. A segregation energy is a form's energy less that of the guest's lowest form in the perfect crystal, so a negative one means that the interface binds it. Whether the guest would dissolve or precipitate isn't tested.", "known_errors": "In our tests on 6 cases at interfaces, twice the area moved the lowest segregation energy by 0.04 eV on average (8% of the mean size, and at most 0.11 eV), and the change in the work of separation by 0.07 eV on average (8% of the mean size, and at most 0.18 eV). Harder searches on other potentials found a form over 0.05 eV lower, in the bulk or at the interface, in none of 20 random cases, and on the faces in 4 of 20. None of those tests had a compound wire or SiO2. ", "lab_check": "Too few measurements could be compared to pass or fail our segregation energies at interfaces. Against the only one, a loosely measured enthalpy at Al's interface with Al₂O₃, r²SCAN bound the guest too weakly, by 57% of the measured size.", "clean_interface": {"method": "r²SCAN", "surface_cells_of_wire_and_partner": [1, 1], "angle_between_their_shortest_lattice_vectors_deg": 0.0, "wire_strain_percent": 0, "partner_principal_strains_percent": [0.5, 0.5], "wire_thickness_A": 13.3, "partner_thickness_A": 8.5, "wire_atoms_in_a_full_layer": 12, "wire_atoms_added_at_the_interface": 0, "wires_outer_layers": [{"atoms": 12, "spacing_from_the_partners_first_layer_A": 2.17}], "pairs_across_the_interface": {"Ir-Ru": {"shortest_A": 2.68, "within_3.44_A": {"pairs_per_nm2": 46.9, "mean_A": 2.68}}}, "work_of_separation_J_m2": 5.48, "work_of_parting_one_layer_within_the_wire_J_m2": 4.76, "found_by": "learned potentials' searches over translations and the number of the wire's atoms, with the lowest forms relaxed in r²SCAN. The orientation and termination were chosen, and the interface was kept sharp."}, "in_the_perfect_crystal": [{"form": "in place of Ir", "r²SCAN": {"site_without_the_guest": {"neighbours": "12 Ir at a mean 2.72 Å", "Voronoi_volume_A3": 14.2}, "guest_to_neighbours_A": {"Ir": [2.71, 2.71, 2.71, 2.71, 2.71, 2.71, 2.71, 2.71, 2.71, 2.71, 2.71, 2.71]}, "guest_Voronoi_volume_A3": 14.0, "largest_move_of_the_host_A": 0.01, "guest_Bader_charge_e": 0.38}}], "at_the_interface": [{"form": "in place of Ir, 3.3 Å from the plane", "such_places_per_nm2": 15.62, "r²SCAN": {"site_without_the_guest": {"neighbours": "12 Ir at a mean 2.72 Å", "Voronoi_volume_A3": 14.3}, "guest_to_neighbours_A": {"Ir": [2.7, 2.7, 2.7, 2.71, 2.71, 2.71, 2.71, 2.71, 2.71, 2.74, 2.74, 2.74]}, "guest_Voronoi_volume_A3": 14.1, "largest_move_of_the_host_A": 0.01, "guest_Bader_charge_e": 0.37, "segregation_energy_eV": 0.05}}, {"form": "in place of Ir, 1.1 Å from the plane", "such_places_per_nm2": 15.62, "r²SCAN": {"site_without_the_guest": {"neighbours": "3 Ru at a mean 2.68 Å and 9 Ir at a mean 2.73 Å", "Voronoi_volume_A3": 14.1}, "guest_to_neighbours_A": {"Ru": [2.67, 2.67, 2.67], "Ir": [2.71, 2.71, 2.71, 2.71, 2.71, 2.71, 2.74, 2.74, 2.74]}, "guest_Voronoi_volume_A3": 14.0, "largest_move_of_the_host_A": 0.01, "guest_Bader_charge_e": 0.28, "segregation_energy_eV": 0.15}}], "lowest_form": {"segregation_energy_eV": {"r²SCAN": 0.05, "PBEsol": 0.05, "RPBE": 0.05}, "agreement": "In r²SCAN, PBEsol and RPBE the value is within 0.05 eV of zero."}, "cohesion": {"method": "The cell is parted between its two materials by 13 Å of vacuum, with a dipole correction, and relaxed. The change in the work of separation is the guest's energy on the faces less that in its lowest form at the interface (Rice and Wang's measure), so a positive one strengthens it and a negative one embrittles it. This is ideal brittle parting, with no plasticity, and it matters only as far as the guest gathers there. r²SCAN relaxed 3 of the potential's forms on the faces. The two materials stay joined at the cell's second interface.", "lab_check": "This sort missed its lab check, of the sign of a guest's effect on adhesion. With the guest in the lowest form that counted on either face, r²SCAN (in some cases r²SCAN+rVV10) had the right sign in 12 of 13 cases where it lowers a measured adhesion, and in 6 of 11 where it raises one (3 of 11 before we found values on oxides' faces unsound, and stopped counting them). With the guest kept on the wire's face those were 9 of 13 and 9 of 11. Most of the measurements are loose, and a bare face can be far more reactive than a real one.", "doubts": ["Some of these results are doubtful; see the notes after them."], "with_the_guest_on_the_face_of_the_wire": {"form": "in place of Ir, 2.1 Å beneath the outermost plane of the face of Ir", "r²SCAN": {"site_without_the_guest": {"neighbours": "12 Ir at a mean 2.71 Å", "Voronoi_volume_A3": 14.0}, "guest_to_neighbours_A": {"Ir": [2.65, 2.66, 2.66, 2.71, 2.71, 2.71, 2.71, 2.71, 2.71, 2.71, 2.71, 2.71]}, "guest_Voronoi_volume_A3": 13.8, "largest_move_of_the_host_A": 0.02, "guest_Bader_charge_e": 0.44, "change_in_work_function_eV": -0.02, "segregation_energy_eV": -0.11}, "change_in_work_of_separation_eV_per_guest": {"r²SCAN": -0.16, "PBEsol": -0.14, "RPBE": -0.14}, "at_this_coverage": {"r²SCAN": {"J_m2": -0.03, "percent_of_the_clean_work": -0.6}}, "agreement": "The methods agree on the sign. In r²SCAN, PBEsol and RPBE it lowers the work of separation of the interface. They span 0.02 eV, or 12% of the largest."}, "with_the_guest_on_the_face_of_the_other_material": {"form": "added, 1.7 Å beyond the outermost plane of the face of Ru", "r²SCAN": {"guest_to_neighbours_A": {"Ru": [2.36, 2.36, 2.36]}, "largest_move_of_the_host_A": 0.18, "guest_Bader_charge_e": -0.07, "change_in_work_function_eV": -0.5, "segregation_energy_eV": 1.48}, "change_in_work_of_separation_eV_per_guest": {"r²SCAN": 1.43, "PBEsol": 1.61, "RPBE": 1.29}, "at_this_coverage": {"r²SCAN": {"J_m2": 0.3, "percent_of_the_clean_work": 5.4}}, "agreement": "The methods agree on the sign. In r²SCAN, PBEsol and RPBE it raises the work of this parting, which isn't the easiest. They span 0.32 eV, or 20% of the largest."}, "notes_on_the_results": {"doubts": ["The clean Ir parts more easily within itself, so this isn't where the joint would break, and its own atoms may also gain by staying on the other face."]}}, "structure": {"about": "The lowest form at the interface, relaxed in r²SCAN, in Å, from the guest outwards. The interface is normal to z.", "cell": [[8.156, 4.709, 0.0], [-8.156, 4.709, 0.0], [0.0, 0.0, 21.83]], "atoms": "Ru 0.00 0.00 0.00; Ir 1.35 0.78 -2.20; Ir 0.00 -1.56 -2.20; Ir -1.35 0.78 -2.20; Ir -1.35 2.34 0.01; Ir 1.35 -2.34 0.01; Ir -2.71 0.00 0.01; Ir -1.35 -2.34 0.01; Ir 2.71 0.00 0.01; Ir 1.35 2.34 0.01; Ir -1.35 -0.78 2.25; Ir 0.00 1.56 2.25; Ir 1.36 -0.78 2.25; Ir 2.72 -1.57 -2.21; Ir 0.00 3.14 -2.21; Ir -2.72 -1.57 -2.21; Ir -2.72 1.57 2.25; Ir 0.00 -3.14 2.25; Ir 2.72 1.57 2.25; Ir -1.36 -0.78 -4.42; Ru 1.36 0.78 4.42; Ir 1.36 -0.78 -4.42; Ir 0.00 1.57 -4.42; Ru -1.36 0.78 4.42; Ru 0.00 -1.57 4.42; Ir 2.72 3.14 -2.21; Ir 4.08 0.78 -2.21; Ir 1.36 -3.92 -2.21; Ir -2.72 3.14 -2.21; Ir -4.08 0.78 -2.21; Ir -1.36 -3.92 -2.21; Ir -4.08 -2.35 0.00; Ir 0.00 -4.71 0.00; Ir -4.08 2.35 0.00; Ir -4.08 -0.78 2.25; Ir -2.72 -3.14 2.25; Ir -1.36 3.92 2.25; Ir 2.72 -3.14 2.25; Ir 4.08 -0.78 2.25; Ru 0.00 3.14 4.43; Ru 2.72 -1.57 4.43; Ir -2.72 1.57 -4.43; Ru -2.72 -1.57 4.43; Ir 0.00 -3.14 -4.43; Ir 2.72 1.57 -4.43; Ir -5.44 0.00 0.01; Ir 5.44 0.00 0.01; Ru 2.72 3.14 4.42; Ru 4.08 0.78 4.42; Ir -4.08 -0.78 -4.42; Ir -2.72 -3.14 -4.42; Ru -2.72 3.14 4.42; Ir -1.36 3.92 -4.42; Ru 1.36 -3.92 4.42; Ir 2.72 -3.14 -4.42; Ru -4.08 0.78 4.42; Ir 4.08 -0.78 -4.42; Ir 0.00 0.00 -6.64; Ru 0.00 1.57 6.53; Ru 1.36 -0.79 6.53; Ru -1.36 -0.79 6.53; Ir -2.72 0.00 -6.64; Ir -1.36 -2.35 -6.64; Ir -1.36 2.35 -6.64; Ir 1.36 -2.35 -6.64; Ir 1.36 2.35 -6.64; Ir 2.72 0.00 -6.64; Ir -6.80 -0.78 2.25; Ru 2.72 1.57 6.54; Ru -2.72 1.57 6.54; Ru 0.00 -3.14 6.54; Ru 1.36 3.92 6.54; Ru -1.36 3.92 6.53; Ru 4.08 -0.79 6.54; Ru -4.08 -0.79 6.54; Ir -4.08 -2.35 -6.64; Ir 4.08 -2.35 -6.64; Ru 6.79 0.78 4.42; Ir -6.80 -0.78 -4.42; Ir -5.44 0.00 -6.64; Ir 5.44 0.00 -6.64; Ru 5.44 1.57 6.54; Ru -5.44 1.57 6.53; Ru -1.36 0.78 8.66; Ru 1.36 0.78 8.66; Ru 0.00 -1.57 8.66; Ir -1.36 0.78 -8.89; Ir 0.00 -1.57 -8.89; Ir 1.36 0.78 -8.89; Ru 0.00 3.14 8.66; Ru 2.72 -1.57 8.66; Ru -2.72 -1.57 8.66; Ir -2.72 -1.57 -8.89; Ir 0.00 3.14 -8.89; Ir 2.72 -1.57 -8.89; Ru 2.72 3.14 8.66; Ru 4.08 0.78 8.66; Ru -2.72 3.14 8.66; Ru -4.08 0.78 8.66; Ir -4.08 0.78 -8.89; Ir -2.72 3.14 -8.89; Ir -1.36 -3.92 -8.89; Ir 4.08 0.78 -8.89; Ir -8.15 0.00 -6.64; Ir -5.44 -1.57 -8.89; Ru -1.36 -0.78 10.77; Ru 0.00 1.57 10.77; Ru 1.36 -0.78 10.77; Ru 6.80 0.78 8.66; Ru -6.80 0.78 8.66; Ru -2.72 1.57 10.77; Ru 0.00 -3.14 10.77; Ru 2.72 1.57 10.77; Ir -6.80 0.78 -8.89; Ru -4.08 -0.78 10.77; Ru -2.72 -3.14 10.77; Ru -1.36 3.92 10.77; Ru 4.08 -0.78 10.77; Ru -5.44 1.57 10.77; Ru -6.80 -0.78 10.77"}, "run_times": ["relaxations with the learned potential PET-MAD, which propose the guest's sites, 3 runs (108 to 120 atoms): 80 to 188 s each on 16 vCPUs (AMD EPYC, Intel Xeon).", "r²SCAN relaxation, 8 runs (108 to 120 atoms): 135 to 591 s each on 8 vCPUs (AMD EPYC, Intel Xeon).", "r²SCAN single point, with a search for lower electronic states, in the DFT code, 4 runs (108 to 120 atoms): 302 to 953 s each on 16 vCPUs (AMD EPYC, Intel Xeon).", "r²SCAN single point, with a search for lower electronic states, in the DFT code, 2 runs (108 to 120 atoms): 52 to 90 s each on one H200.", "PBEsol stresses of the perfect crystal, for its lattice, in the DFT code (1 atoms): 5 s on 16 vCPUs (AMD EPYC).", "PBEsol single point, with a search for lower electronic states, in the DFT code, 2 runs (108 atoms): 196 to 259 s each on 8 vCPUs (AMD EPYC).", "RPBE stresses of the perfect crystal, for its lattice, in the DFT code (1 atoms): 5 s on 16 vCPUs (AMD EPYC).", "RPBE single point, with a search for lower electronic states, in the DFT code, 2 runs (108 atoms): 175 to 401 s each on 8 vCPUs (AMD EPYC).", "PBEsol single point, with a search for lower electronic states, in the DFT code, 2 runs (120 atoms): 502 to 514 s each on 16 vCPUs (Intel Xeon, Intel Xeon 6975P-C).", "RPBE single point, with a search for lower electronic states, in the DFT code, 2 runs (120 atoms): 327 to 428 s each on 16 vCPUs (AMD EPYC, Intel Xeon 6975P-C).", "r²SCAN relaxation (120 atoms): 16 s on one H200.", "r²SCAN relaxation, 4 runs (120 to 121 atoms): 340 to 3,080 s each on 16 vCPUs (AMD EPYC, Intel Xeon).", "r²SCAN single point, with a search for lower electronic states, in the DFT code, 2 runs (120 to 121 atoms): 102 to 125 s each on one H100.", "PBEsol single point, with a search for lower electronic states, in the DFT code, 3 runs (120 to 121 atoms): 30 to 49 s each on one H100.", "RPBE single point, with a search for lower electronic states, in the DFT code, 3 runs (120 to 121 atoms): 33 to 43 s each on one H100."]}